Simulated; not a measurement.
{"formula": "TaB2", "space_group": "P6/mmm", "property": "lattice thermal conductivity", "of": {"temperature_K": 300}, "method": {"name": "the phonons' Boltzmann equation with three-phonon, four-phonon and isotope scattering but none by electrons, and wave-like tunnelling between branches, on forces from r²SCAN", "program": "The DFT code, phono3py 4.13 and FourPhonon 1.3, with our own scripts for the force constants", "known_error": "In our test on six metals, against the lattice's part in published calculations that have the electrons' scattering, three came within 15% and three were about 2 to 4 times too high, and four carbides and nitrides that we checked for their high values were 4 to 9 times too high."}, "notes": ["The conductivity is a mean over directions, for the perfect lattice as it is at 0 K, whether or not that survives to this temperature.", "The force constants were fitted to the forces in 78 randomly displaced supercells, without the long-range forces of Born charges, which need a gap.", "In r²SCAN the crystal has no gap, or one of under 0.1 eV. Heat that electrons carry, which is most of a good metal's, is left out, and so is their scattering of phonons. In our test, InAs, InSb and black phosphorus, whose calculated gaps are under 0.1 eV, came within 13% of their measured conductivities. Cu, TiC and θ-TaN came within 15% of the lattice's part in published calculations that have that scattering, but W was 4 times as high. Al was about 2 to 3.5 times as high as published even without it.", "The strongest bonds set the cubic forces' share, which says little of a loosely held atom.", "The carriers' medians are weighted by the heat that each mode carries, and that of the free path needn't be the product of the other two. These medians follow whichever modes still carry the heat, so more scattering can raise them.", "Branches are counted from the lowest at each wavevector.", "The phonons' mesh has 6,137 wavevectors, and a listed mode's share of the heat is that of all its equivalent wavevectors together. The modes nearest Γ also stand for the longer waves that the mesh misses, so their shares, and those of the lowest frequencies, depend on the mesh.", "The grains' walls are taken to scatter every phonon.", "The heat capacity and the diffusivity too are the vibrations' alone.", "The supercells' electrons are smeared by 0.2 eV, which weakens any anomaly that comes from the Fermi surface.", "Wavevectors q are in the reciprocal axes of the conventional cell.", "The values leave out spin–orbit coupling."], "caution": "Some of these results are doubtful; see the notes after them.", "values": {"conductivity_W_per_m_K": 51, "conductivity_by_axis_W_per_m_K": {"a": 56, "b": 56, "c": 39}, "isotopically_pure_conductivity_W_per_m_K": 56, "conductivity_in_100_nm_grains_W_per_m_K": 26, "lattice_thermal_diffusivity_mm2_per_s": 17, "isochoric_heat_capacity_MJ_per_m3_K": 3.0, "heat_carriers": {"median_free_path_nm": 86, "median_speed_km_per_s": 2.6, "median_lifetime_ps": 38, "percent_of_heat_capacity_that_carries_half_the_heat": 5.6}, "frequency_below_which_heat_is_carried_cm-1": {"50%": 114, "90%": 156}, "percent_of_heat_by_frequency_cm-1": {"0 to 100": 34, "100 to 200": 59, "200 to 300": 0, "300 to 400": 0, "400 to 500": 2, "500 to 600": 3, "over 600": 2}, "percent_of_heat_by_branch": {"1": 32, "2": 31, "3": 30, "4": 2, "5": 2, "6": 1, "7 to 9": 3}, "modes_that_carry_the_most_heat": [{"branch": 3, "at": "q = (1/19, 0, 0)", "equivalent_wavevectors": 6, "frequency_cm-1": 46, "speed_km_per_s": 6.8, "lifetime_ps": 130, "percent_of_heat": 3.3}, {"branch": 3, "at": "q = (1/19, 1/19, 1/17)", "equivalent_wavevectors": 12, "frequency_cm-1": 84, "speed_km_per_s": 5.5, "lifetime_ps": 69, "percent_of_heat": 1.7}, {"branch": 3, "at": "q = (1/19, 1/19, 0)", "equivalent_wavevectors": 6, "frequency_cm-1": 77, "speed_km_per_s": 6.0, "lifetime_ps": 110, "percent_of_heat": 1.6}, {"branch": 3, "at": "q = (2/19, 0, 1/17)", "equivalent_wavevectors": 12, "frequency_cm-1": 93, "speed_km_per_s": 5.2, "lifetime_ps": 67, "percent_of_heat": 1.3}, {"branch": 3, "at": "q = (2/19, 1/19, 1/17)", "equivalent_wavevectors": 24, "frequency_cm-1": 112, "speed_km_per_s": 4.4, "lifetime_ps": 47, "percent_of_heat": 1.3}, {"branch": 3, "at": "q = (1/19, 0, 2/17)", "equivalent_wavevectors": 12, "frequency_cm-1": 81, "speed_km_per_s": 5.0, "lifetime_ps": 67, "percent_of_heat": 1.3}, {"branch": 3, "at": "q = (2/19, 0, 0)", "equivalent_wavevectors": 6, "frequency_cm-1": 87, "speed_km_per_s": 5.7, "lifetime_ps": 90, "percent_of_heat": 1.1}, {"branch": 3, "at": "q = (2/19, 1/19, 0)", "equivalent_wavevectors": 12, "frequency_cm-1": 109, "speed_km_per_s": 4.8, "lifetime_ps": 55, "percent_of_heat": 0.9}], "heat_capacity_weighted_anharmonic_linewidth_percent_of_frequency": 0.47, "cubic_forces_at_classical_thermal_displacements_percent_of_harmonic": 14, "four_phonon_percent_of_heat_carrying_phonons_scattering": 9, "tunnelling_percent_of_conductivity": 0}, "measured": ["Measured: thermal conductivity 10.9 W/(m K) (AlB2 type).", "Measured: thermal conductivity 10.9 W/(m K) (highest literature value, may be lowered by porosity and impurities).", "Measured: thermal conductivity 10.89 W/(m K) (hexagonal, 293 K)."], "structure": {"cell": {"a": 3.09, "c": 3.306}, "sites": [["Ta", "1a", 0, 0, 0], ["B", "2d", "1/3", "2/3", 0.5]], "relaxed_in": "r²SCAN", "starting_structure": "a measured one from the Crystallography Open Database"}, "ground_state": {"method": "r²SCAN", "program": "dft", "energy_above_hull_meV_per_atom": 64, "magnetic_order": "none"}, "notes_on_the_results": {"notes": ["Its phonons live so long that scattering by electrons, which is left out, may well dominate. So the conductivity may be several times too high, and fall too fast with temperature.", "The conductivity would be 14% higher without four-phonon scattering, and 9% lower in the relaxation-time approximation.", "Our own correction for the longest sound waves, which phono3py's mesh samples poorly, gives 4% of the conductivity.", "A separate calculation of its harmonic spectrum, by frozen waves, found no imaginary mode at its own wavevectors."]}, "run_times": {"this_property": ["Drawing of randomly displaced supercells: 1 s on 4 vCPUs (AMD EPYC).", "r²SCAN single point, 82 runs: from 5 s (30 atoms, 48 k-points) to 40 s (30 atoms, 180 k-points) on 16 vCPUs, summing to 21 min.", "phono3py and FourPhonon, phonon Boltzmann transport with three-phonon scattering and randomly sampled four-phonon processes, after a fit of force constants to given forces (3 atoms, 6,137 three-phonon q-points): 7.0 min on 16 vCPUs (AMD EPYC).", "Together these used 7.4 vCPU-hours."]}}